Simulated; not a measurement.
{"formula": "Cu2MnF8", "space_group": "I-42m", "property": "band gap", "method": {"name": "HSE06, without phonons or spin–orbit coupling", "program": "dft", "known_error": "In our tests HSE06 left no gap in two magnets that are measured to have one of about 1 eV or more."}, "notes": ["The calculation keeps the crystal's symmetry, so it could miss a gap that needs orbitals or charges to order, or atoms to pair.", "The remaining notes are on the crystal's structure and ground state.", "r²SCAN+U can choose the wrong magnetic order, or give one to a crystal that really has none."], "structure": {"cell": {"a": 4.587, "c": 10.867}, "sites": [["Cu", "4e", 0, 0, 0.3183], ["Mn", "2a", 0, 0, 0], ["F", "8i", 0.2074, 0.2074, 0.1854], ["F", "8i", 0.2241, 0.2241, 0.4323]], "relaxed_in": "r²SCAN+U (U = 1.7 eV on Mn)", "starting_structure": "a calculated one from the Open Quantum Materials Database"}, "values": {"band_gap_eV": 0.0, "sizes_of_the_largest_moments_within_atomic_spheres_μB": {"Mn": 3.69, "Cu": 1.16}}, "ground_state": {"method": "r²SCAN+U", "program": "dft", "energy_above_hull_meV_per_atom": 117, "band_gap_eV": 0.45, "magnetic_order": "antiferromagnetic"}, "notes_on_the_results": {"notes": ["The valence and conduction bands overlap, by at least 0.13 eV.", "The remaining notes are on the crystal's structure and ground state.", "The crystal's relaxation began in space group I-4 with 11 atoms in the primitive cell, and ended within 0.03 Å of the higher symmetry of space group I-42m."]}, "run_times": {"this_property": ["HSE06 single point with band energies, 2 runs (22 atoms, 36 k-points, bands at 4 k-points, spin-polarised): 9.6 to 11 min each on 16 vCPUs (AMD EPYC).", "PBEsol+U single point, 2 runs (22 atoms, 16 k-points, spin-polarised): 10 to 11 s each on 4 vCPUs (AMD EPYC).", "PBEsol+U search for the lowest filling of the orbitals (22 atoms, 16 k-points, spin-polarised, light settings): 20 s on 4 vCPUs (AMD EPYC).", "Together these used 5.5 vCPU-hours."]}}